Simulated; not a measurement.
{"formula": "NaSr2ReO6", "space_group": "P2_1/c", "property": "Bader charges", "method": {"name": "r²SCAN, with Bader's analysis of the density", "program": "our DFT code", "known_error": "In our tests on over 100 crystals, our DFT code's and VASP's mean charges of an element differed by 0.01 e in the median, and by about 0.3 e at most, in perchlorates, where our DFT code's match a calculation with all the electrons."}, "notes": ["A Bader charge is not an oxidation state: in a salt it's usually smaller, and in an alloy it also counts how the atoms share the space.", "Our own script averages the atoms' charges, and gives any maximum of the density on a bond between two like atoms of a non-metal or metalloid to those atoms.", "The values leave out spin–orbit coupling.", "The remaining notes are on the crystal's structure and ground state.", "The gap in r²SCAN is typically 20 to 30% too narrow, by our tests."], "caution": "The crystal's structure or ground state is in some doubt; see the notes after the results.", "structure": {"cell": {"a": 5.687, "b": 5.869, "c": 9.858, "beta": 125.03}, "sites": [["Na", "2a", 0, 0, 0], ["Sr", "4e", 0.237, 0.0515, 0.7478], ["Re", "2d", 0.5, 0, 0.5], ["O", "4e", 0.1938, 0.1793, 0.4618], ["O", "4e", 0.2777, 0.7357, 0.4523], ["O", "4e", 0.3582, 0.0277, 0.276]], "relaxed_in": "r²SCAN", "starting_structure": "a calculated one from the Alexandria database"}, "values": {"mean_charges_e": {"Na": 0.87, "Sr": 1.65, "Re": 3.11, "O": -1.21}, "mean_basin_volumes_Å3": {"Na": 7.4, "Sr": 16.5, "Re": 8.4, "O": 14.3}}, "ground_state": {"method": "r²SCAN", "program": "our DFT code", "energy_above_hull_meV_per_atom": 0, "magnetic_order": "none"}, "notes_on_the_results": {"notes": ["The remaining notes are on the crystal's structure and ground state.", "Learned potentials relaxed some other structures of this formula and put them higher, and DFT didn't calculate them, so one may still be lower."]}, "run_times": {"this_property": ["Our DFT code, r²SCAN single point with Bader charges (20 atoms, 150 k-points): 14 s on 16 vCPUs (Intel Xeon)."]}}